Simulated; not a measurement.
{"film": "amorphous Ga–Zn oxide (Ga:Zn = 1:1)", "defect": "an oxygen vacancy", "method": "Plane-wave PAW DFT in VASP 6.6.1, with the potentials In_d, Ga_d_GW, Zn, O and H, at 450 eV, in a periodic amorphous cell of about 72 metal atoms, made self-consistent at the one k-point (¼, ¼, ¼). Each run begins with a rough one in PBEsol, which in a charged cell gives a BRMIX warning, as it starts from neutral atoms. Every run is a single point at a structure that r²SCAN relaxed in our DFT code, in a cell that a learned potential had quenched. A defect's structure is a minimum from a search about one site. It needn't be the lowest there, nor its charge the stable one. The cell has one defect for about 100 O, and a uniform background cancels any charge. Its O are matched to the perfect film's by the least movement, which also names any vacant site, and a distance from the defect is from the nearest of that site and its H. The O K edge is the absorption of X-rays by one O's 1s electron, in the dipole approximation, as the mean of three polarisations. The cell is made self-consistent, without spin, with a whole 1s electron or half of one taken from that O and from the cell, in the meta-GGA r²SCAN or LAK. With that density held, the empty levels are found at four special k-points. A line's energy is its level, plus the cost in total energy of the whole hole in the same functional, plus one constant for each method, which puts crystalline ZnO's highest peak at 537.6 eV, the median of seven published spectra, which span 1.1 eV. Lines are Gaussians, 1 eV wide at half height, and there are no vibrations or excitations of a second electron. Everything is for 528 to 548 eV. The edge is where the cross-section first reaches 0.25 Mb, the mean energy is weighted by it, and a peak is a maximum that stands out by 3% of the highest. An initial-state shift is the depth of r²SCAN's 1s level with no hole, less the mean in the perfect cell. For that, the levels of the half of the atoms that lie furthest from the defect are aligned with the perfect cell's. The O is the hydroxyl's, or at a vacancy the one within 4 Å whose level the vacancy changes most, up or down. It's compared with the O at the same site of the perfect film. A film's spectrum would be the mean over all its O. In, Ga and Zn count as bonded to O within 2.65, 2.35 and 2.5 Å, and to H within 2.45, 2.2 and 2.25, and H to O within 1.3.", "film's_making": "The film is modelled by 8 cubic, periodic and stoichiometric cells of 162 atoms, with no surface and no hydrogen of their own. A learned potential cooled each from a melt, at 10 K/ps from 1,900 to 700 K, at no pressure. r²SCAN relaxed the cells to zero pressure, though a cube keeps a shear stress of about 1 GPa, and aged them: it put a vacancy (neutral, and +2) or a proton at each O, or a hydride beside each metal atom, relaxed, undid that and relaxed again, and kept any form that was over 0.04 eV lower with no O–O or metal–metal bond. A wider search can still find lower ones. A sputtered or ALD film isn't made so, and its structure may differ.", "known_errors": "At three sites in r²SCAN with a whole hole, a 3×3×3 mesh in place of the four k-points changed the cross-section by 1% on average, and moved the edge and peaks by at most 0.1 eV, though a faint peak can come or go. No larger cell was tried, and no second code has repeated a spectrum.", "lab_check": "Six measured peaks of crystalline β-Ga₂O₃, In₂O₃ and Mg(OH)₂ were compared with our nearest ones. On the scale that we had fixed beforehand, from the highest peaks of ZnO and MgO, r²SCAN's with a whole hole were 1.0 eV off on average, or 30% of the peaks' spacing, which misses our bar of 15%. That matched different peaks of MgO, so after seeing the spectra we set the scale here on ZnO alone. On it the miss is 0.5 eV (15%) with a whole hole in either functional, which is no fresh test. Half a hole does as well on the oxides, but gives no separate first peak in the hydroxide. The heights weren't checked, and we found no measured spectrum of a film like these or of a defect.", "series": "O K edges: oxygen vacancies in amorphous Ga–Zn oxide (Ga:Zn = 1:1)", "cell": {"name": "cell 4, site 148", "atoms_with_no_defect": "Ga36 Zn36 O90", "side_Å": 12.64, "film's_density_g/cm³": 5.17}, "charge": "0", "metals_about_the_vacant_site_in_the_perfect_film": "Ga2Zn2", "atoms_within_4_Å_of_the_defect_or_described_below,_by_their_numbers_in_this_cell,_xyz_in_Å": "the vacant site: 0.00 0.00 0.00; Ga 10: -1.19 0.19 0.17; Ga 21: 0.56 -0.66 -1.38; O 154: -0.32 1.21 1.61; Zn 51: 1.63 1.04 1.34; Zn 71: 0.77 -1.84 1.41; O 108: 1.15 -2.26 -0.43; O 115: -2.24 -1.54 0.57; O 88: -2.74 0.77 -0.64; O 145: 2.41 -0.78 1.51; O 98: 1.73 0.44 -2.45; O 138: 2.26 2.18 -0.16; O 114: -0.27 -1.23 -2.97; Zn 45: 1.44 2.43 -1.93; O 150: -0.23 -1.95 2.93; Zn 57: -2.09 -1.44 2.58; O 91: -2.58 0.48 2.68; Zn 60: 3.24 -2.00 0.13; Ga 4: -1.41 1.95 2.97; O 81: -0.36 2.94 -2.43; Zn 41: -3.80 -0.81 -0.80", "O": "atom 91", "is": "the most changed O within 4 Å", "neighbours_(and_how_many_O_each_metal_has)": "Ga at 1.83 Å (4 O), Ga at 1.90 Å (4 O), Zn at 1.98 Å (4 O)", "from_the_defect_Å": 3.75, "in_the_perfect_film": "Ga at 1.85 Å (4 O), Ga at 1.96 Å (5 O), Zn at 2.03 Å (4 O)", "moved_from_there_Å": 0.55, "initial-state_shift_in_r²SCAN_eV": -0.31, "of_which_the_change_from_the_perfect_film_eV": -0.46, "absorption_in_the_perfect_film": {"cross-section_in_Mb_at_every_0.5_eV_from_528_eV": {"r²SCAN, whole hole": "0.00 0.00 0.00 0.00 0.00 0.00 0.00 0.02 0.09 0.24 0.50 0.78 1.03 1.18 1.11 1.04 1.03 0.99 1.01 0.96 0.84 0.72 0.60 0.50 0.50 0.52 0.47 0.41 0.37 0.36 0.36 0.33 0.27 0.23 0.25 0.29 0.32 0.32 0.30 0.28 0.31", "r²SCAN, half a hole": "0.00 0.00 0.00 0.00 0.00 0.00 0.02 0.05 0.14 0.27 0.42 0.61 0.83 0.95 1.00 1.08 1.12 1.14 1.25 1.30 1.20 1.05 0.83 0.73 0.75 0.68 0.58 0.54 0.51 0.51 0.47 0.37 0.30 0.30 0.34 0.36 0.37 0.35 0.32 0.32 0.38", "LAK, whole hole": "0.00 0.00 0.00 0.00 0.00 0.00 0.01 0.03 0.10 0.27 0.51 0.76 1.02 1.17 1.11 1.03 0.98 0.96 0.98 0.90 0.79 0.69 0.58 0.48 0.47 0.49 0.46 0.41 0.37 0.35 0.35 0.32 0.25 0.22 0.25 0.29 0.32 0.31 0.29 0.27 0.30"}, "peaks_in_eV_(and_Mb)": {"r²SCAN, whole hole": "534.5 (1.18), 546.3 (0.33)", "r²SCAN, half a hole": "537.4 (1.30), 545.9 (0.37)", "LAK, whole hole": "534.5 (1.17), 546.1 (0.32)"}, "edge_eV": {"r²SCAN, whole hole": 532.52, "r²SCAN, half a hole": 532.44, "LAK, whole hole": 532.46}, "mean_energy_eV": {"r²SCAN, whole hole": 538.31, "r²SCAN, half a hole": 538.7, "LAK, whole hole": 538.27}}, "absorption_with_the_defect": {"cross-section_in_Mb_at_every_0.5_eV_from_528_eV": {"r²SCAN, whole hole": "0.00 0.00 0.00 0.00 0.00 0.00 0.01 0.04 0.16 0.36 0.51 0.63 0.75 0.79 0.78 0.84 0.94 0.94 0.87 0.93 1.07 1.03 0.87 0.69 0.57 0.50 0.44 0.40 0.36 0.35 0.40 0.42 0.39 0.37 0.37 0.37 0.39 0.40 0.36 0.34 0.33", "r²SCAN, half a hole": "0.00 0.00 0.00 0.00 0.00 0.01 0.03 0.11 0.24 0.34 0.43 0.53 0.60 0.62 0.67 0.78 0.95 0.98 0.95 1.07 1.22 1.25 1.16 1.02 0.86 0.71 0.61 0.53 0.47 0.51 0.52 0.48 0.45 0.45 0.44 0.47 0.48 0.44 0.41 0.39 0.38", "LAK, whole hole": "0.00 0.00 0.00 0.00 0.00 0.00 0.01 0.06 0.19 0.37 0.50 0.64 0.76 0.77 0.76 0.84 0.93 0.89 0.81 0.90 1.04 0.98 0.83 0.65 0.53 0.47 0.43 0.39 0.35 0.34 0.39 0.40 0.38 0.36 0.37 0.38 0.39 0.38 0.34 0.33 0.32"}, "peaks_in_eV_(and_Mb)": {"r²SCAN, whole hole": "536.2 (0.97), 538.1 (1.08), 543.4 (0.42)", "r²SCAN, half a hole": "536.3 (0.99), 538.3 (1.26), 542.8 (0.53), 545.8 (0.48)", "LAK, whole hole": "536.1 (0.94), 538.1 (1.05), 543.4 (0.41)"}, "edge_eV": {"r²SCAN, whole hole": 532.24, "r²SCAN, half a hole": 532.05, "LAK, whole hole": 532.17}, "mean_energy_eV": {"r²SCAN, whole hole": 538.87, "r²SCAN, half a hole": 539.26, "LAK, whole hole": 538.82}}, "change_from_the_perfect_film_eV": {"edge": {"r²SCAN, whole hole": -0.28, "r²SCAN, half a hole": -0.39, "LAK, whole hole": -0.29}, "mean energy": {"r²SCAN, whole hole": 0.56, "r²SCAN, half a hole": 0.56, "LAK, whole hole": 0.55}}, "run_times": ["r²SCAN ground state, with core levels and field gradients, in VASP, 2 runs (161 to 162 atoms): 352 to 491 s each on 16 vCPUs (AMD EPYC).", "r²SCAN single point with a core hole, and its absorption at that density, in VASP, 2 runs (161 to 162 atoms): 1,598 to 1,726 s each on 16 vCPUs (AMD EPYC).", "r²SCAN single point with half a core hole, and its absorption at that density, in VASP, 2 runs (161 to 162 atoms): 1,684 to 1,758 s each on 16 vCPUs (AMD EPYC, Intel Xeon).", "LAK single point with a core hole, and its absorption at that density, in VASP, 2 runs (161 to 162 atoms): 1,463 to 1,857 s each on 16 vCPUs (AMD EPYC).", "LAK ground state, with core levels and field gradients, in VASP, 2 runs (161 to 162 atoms): 569 to 723 s each on 16 vCPUs (AMD EPYC)."]}